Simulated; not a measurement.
{"formula": "YNi4Al8", "space_group": "I4/mmm", "property": "surface energy and work function", "of": {"face": "(1 1 0)", "terminations": ["half a plane of Al, with 2 Al at 0.73 Å and 2 Ni at 1.67 Å beneath it as cut", "half a plane of Al, with YNi2 at 1.34 Å beneath it as cut"]}, "method": {"name": "r²SCAN on a slab", "program": "dft", "known_error": "In our r²SCAN tests, work functions were 0.2 eV too low on average and up to 0.7 (37 faces of 16 crystals), and five elements' mean surface energies within 21% of measurement; compounds' are untested."}, "notes": ["The slab has no spin, so any moment that Ni would take up at the face is left out.", "The surface stress is rough: in our test on one face of a metal, it went from 0.8 to 1.9 N/m with the mesh and the thickness.", "The cut leaves half of one plane on each side, and a face that ends in a whole plane can have very different values.", "The cut breaks 26.2 Ni–Al (2.49 to 2.61 Å), 16.4 Al–Al (2.69 to 2.73 Å), 13.1 Y–Al (2.94 to 3.16 Å) and 6.6 Y–Ni (3.27 Å) bonds per nm², for the two new faces together.", "The slab's two sides differ, so its energy and stress are their means, and any pair of numbers is in the order of the terminations.", "The slab is bare and stoichiometric. A learned potential (PET-OMat) chose its cut and starting positions, from which r²SCAN relaxed it, with its middle held. A reconstruction may have been missed, and no other thickness was tried."], "structure": {"cell": {"a": 8.539, "c": 5.051}, "sites": [["Y", "2a", 0, 0, 0], ["Ni", "8f", 0.25, 0.25, 0.25], ["Al", "8i", 0.3442, 0, 0], ["Al", "8j", 0.2774, 0.5, 0]], "relaxed_in": "r²SCAN", "starting_structure": "a calculated one from the Alexandria database", "slab": {"atoms": 52, "thickness_A": 12.1, "surface_cell": {"a": 6.54, "b": 9.69, "gamma": 74.1}}}, "values": {"mean_surface_energy_J_per_m2": 1.98, "work_function_eV": [4.33, 3.89], "mean_tensile_surface_stress_averaged_over_directions_N_per_m": 2.2, "outer_atoms_move_out_from_slab_middle_A": [{"Al": -0.07}, {"Al": -0.08}]}, "ground_state": {"method": "r²SCAN", "program": "dft", "energy_above_hull_meV_per_atom": 6, "magnetic_order": "none"}, "notes_on_the_results": {"notes": ["Another cut of this face gives 2.0 J/m², as the mean of its two sides.", "Another cut of this face gives 2.09 J/m²."]}, "run_times": {"this_property": ["The learned potential PET-OMat, first guess at the structure, which DFT may not use (13 atoms): 9 s on 4 vCPUs (AMD EPYC).", "The learned potential PET-OMat, screening and relaxations of candidate slabs, 3 runs (at most 112 atoms): from 48 s (1 face) to 3.6 min (12 faces) on 16 vCPUs (AMD EPYC), summing to 5.9 min.", "r²SCAN relaxation in a fixed cell, 6 runs (cell with vacuum): from 31 s (26 atoms, 64 k-points, 4 steps) to 4.0 min (78 atoms, 20 k-points, 5 steps) on 16 vCPUs (Intel Xeon), summing to 9.2 min.", "r²SCAN single point, 12 runs: from 13 s (13 atoms, 11×11×11 k-mesh) to 4.7 min (78 atoms, 42 k-points, cell with vacuum) on 16 vCPUs (Intel Xeon), summing to 20 min.", "Together these used 9.3 vCPU-hours.", "These runs were for 6 cuts of its faces together."]}}